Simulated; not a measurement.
{"formula": "Sc2Ti4O9", "space_group": "Cc", "property": "relaxed structure and formation energy", "method": {"name": "r²SCAN+U (U = 1.4 eV on Ti)", "program": "dft", "known_error": "On oxides and halides with a U in our tests, it missed measured formation enthalpies by 0.03 eV per atom and volumes by 1% on average. Its competing phases and elements may have used any of our builds. Put on one zero, their energies agreed within 0.13 meV per atom in nine of ten, but about one magnetic run in fifty ended in another state."}, "notes": ["A learned potential took the relaxation's first steps, and DFT finished it. No distortion of lower symmetry was looked for, except any that an order of spins or orbitals brings, so the crystal may be unstable against one.", "The hull is built from a list of measured and predicted phases of these elements, in the same method. Most of those were relaxed by a learned potential and then loosely by DFT, which in a few left the potential's cell as it was.", "The energies of the metals with a U, and of O₂, F₂ and Cl₂, each have a shift that is fitted to measured formation enthalpies.", "A label such as Sc1 counts that element's sites, in the structure's order.", "The formation energy is relative to hcp Sc (ferromagnetic in r²SCAN, unlike the real metal; the moments lower that metal by about 40 meV per Sc atom), Ti's fitted energy and O₂'s fitted energy.", "Our list of phases has no other structure of this formula, so none was compared.", "Its gap is called direct or indirect in the zone of the magnetic cell, which is twice as large as the crystal's primitive cell and folds its bands.", "In our tests on six oxides and oxyhalides of Ti or V with one d electron, the gap in r²SCAN with a U was 0.1 to 0.7 eV too narrow in three, but about 0.8 too wide in the three whose measured gaps are only 0.1 to 0.2 eV.", "r²SCAN+U can choose the wrong magnetic order, or give one to a crystal that really has none.", "A U can give moments to a compound with one d electron that really has none, as it does the metal SrVO₃, and VO₂, whose ions really pair.", "With a U, an order of the d orbitals can distort a crystal far more than it really does."], "caution": "Some of these results are doubtful; see the notes after them.", "values": {"formation_energy_eV_per_atom": -3.388, "energy_above_hull_meV_per_atom": 24, "band_gap_eV": 1.22, "gap_is_direct": false, "least_direct_gap_eV": 1.29, "density_g_per_cm3": 4.23, "volume_Å3_per_atom": 11.13, "magnetic_order": "antiferromagnetic", "kind_of_order_is_decided_in_this_method": true, "net_moment_μB_per_formula_unit": 0.0, "dimensions_of_bonding": 3, "is_polar": true, "nearest_neighbours_Å": {"Ti–O": 1.93, "Sc–O": 2.02}, "neighbours": {"Sc1 and Sc2": "6 O at 2.02 to 2.22 Å [ScO₆ octahedron, uneven bonds, angles 78 to 105°]", "Ti1, Ti2, Ti3 and Ti4": "6 O at 1.93 to 2.24 Å [TiO₆ octahedron, uneven bonds, angles 77 to 105°]", "O1, O3 and O8": "2 Ti at 1.93 to 2.11 Å and 2 Sc at 2.16 to 2.22 Å", "O2, O4, O5, O6, O7 and O9": "3 Ti at 1.95 to 2.24 Å and 1 Sc at 2.02 to 2.08 Å"}, "shortest_distances_of_other_pairs_Å": {"Ti–Ti": 2.86, "Sc–Sc": 2.97, "Sc–Ti": 3.0}, "lowest_mixture_of_other_formulas": [{"formula": "Ti2O3", "space_group": "Immm", "share_of_atoms": 0.667, "formation_energy_eV_per_atom": -3.146, "structure_is_from": "OQMD"}, {"formula": "Sc2O3", "space_group": "Ia-3", "share_of_atoms": 0.333, "formation_energy_eV_per_atom": -3.946, "structure_is_from": "the Materials Project"}], "energy_above_that_mixture_meV_per_atom": 24}, "structure": {"cell": {"a": 9.053, "b": 5.235, "c": 14.09, "beta": 90.23}, "sites": [["Sc", "4a", 0, 0.0077, 0], ["Sc", "4a", 0.004, 0.0194, 0.2896], ["Ti", "4a", 0.174, 0.4944, 0.4586], ["Ti", "4a", 0.1755, 0.4867, 0.6618], ["Ti", "4a", 0.3366, 0.0157, 0.1276], ["Ti", "4a", 0.3434, 0.0079, 0.3306], ["O", "4a", 0.0013, 0.304, 0.8917], ["O", "4a", 0.0155, 0.3446, 0.5668], ["O", "4a", 0.1548, 0.1617, 0.3977], ["O", "4a", 0.1707, 0.2142, 0.0583], ["O", "4a", 0.1935, 0.1302, 0.7285], ["O", "4a", 0.3191, 0.3338, 0.5618], ["O", "4a", 0.3305, 0.3233, 0.2274], ["O", "4a", 0.3513, 0.342, 0.8951], ["O", "4a", 0.49, 0.1353, 0.7264]], "relaxed_in": "r²SCAN+U (U = 1.4 eV on Ti)", "before_relaxation": {"source": "a calculated one from the Alexandria database", "space_group": "P-3c1", "cell": {"a": 5.207, "c": 14.098}, "sites": [["Sc", "4c", 0, 0, 0.1459], ["Ti", "4d", "1/3", "2/3", 0.0114], ["Ti", "4d", "1/3", "2/3", 0.3174], ["O", "6f", 0.314, 0, 0.25], ["O", "12g", 0.0224, 0.3693, 0.917]]}}, "notes_on_the_results": {"notes": ["The crystal's relaxation began in space group P-3c1 with 30 atoms in the primitive cell, and didn't keep that symmetry.", "Through its 6 O, each Sc shares a face with 1 Sc, edges with 3 Ti, and corners with 9 Ti. Through their 6 O, Ti1 and Ti4 each share a face with 1 Ti, edges with 3 Sc, and corners with 3 Sc and 6 Ti (Ti–O–Ti 118 to 137°). Through their 6 O, Ti2 and Ti3 each share a face with 1 Ti, edges with 3 Ti, and corners with 6 Sc and 3 Ti (Ti–O–Ti 131 to 137°).", "Occupations of the d shells' natural orbitals, out of 1 for each spin, with U = 1.4 eV on Ti: Ti2, majority 0.93, 0.24, 0.19, 0.14, 0.12 and minority 0.22, 0.19, 0.10 × 2, 0.07; Ti3, majority 0.93, 0.24, 0.20, 0.13, 0.11 and minority 0.22, 0.19, 0.11, 0.10, 0.08; Ti1, majority 0.94, 0.24, 0.19, 0.12, 0.11 and minority 0.22, 0.19, 0.12, 0.10, 0.07; Ti4, majority 0.94, 0.24, 0.19, 0.13, 0.11 and minority 0.22, 0.19, 0.12, 0.10, 0.07.", "The electrons with a U may settle in several states, and this is the lowest that a search found in this cell. The orbitals with a U have less symmetry than the starting structure, and the atoms were free to follow."]}, "run_times": {"relaxation_and_ground_state": ["The learned potential PET-MAD, first guess at the structure, which DFT may not use (30 atoms): 15 s on 4 vCPUs (AMD EPYC).", "r²SCAN+U single point (30 atoms, 36 k-points, spin-polarised): 5.4 min on 4 vCPUs (AMD EPYC).", "r²SCAN+U search for the lowest filling of the orbitals, 2 runs (30 atoms, 9 k-points, spin-polarised, light settings): 6.6 to 7.2 min each on 4 vCPUs (AMD EPYC).", "r²SCAN+U search for the lowest filling of the orbitals (60 atoms, 6 k-points, spin-polarised, light settings): 60 s on 16 vCPUs (AMD EPYC).", "r²SCAN+U single point, 3 runs (30 atoms, 36 k-points, spin-polarised): 66 to 95 s each on 4 vCPUs (AMD EPYC), summing to 4.1 min.", "r²SCAN+U single point, 77 runs: from 10 s (30 atoms, 60 k-points, light settings) to 4.1 min (120 atoms, 18 k-points, spin-polarised, light settings) on 16 vCPUs (AMD EPYC), summing to 76 min.", "r²SCAN+U relaxation, 9 runs (spin-polarised): from 61 s (30 atoms, 32 k-points, 8 steps) to 2.5 min (30 atoms, 72 k-points, 12 steps) on 16 vCPUs (AMD EPYC), summing to 15 min.", "r²SCAN+U single point with band energies, 3 runs (60 atoms, 60 k-points, spin-polarised): from 76 s (bands at 14 k-points) to 3.6 min (bands at 56 k-points) on 16 vCPUs (AMD EPYC), summing to 6.7 min.", "Together these used 28 vCPU-hours."]}}